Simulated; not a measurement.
{"formula": "ZrAgAl", "space_group": "P-6m2", "property": "surface energy and work function", "of": {"face": "(1 0 -1 0)", "terminations": ["half a plane of Ag, with Al at 1.30 Å beneath it as cut", "half a plane of Ag, with Zr at 1.30 Å beneath it as cut"]}, "method": {"name": "r²SCAN on a slab", "program": "dft", "known_error": "In our r²SCAN tests, work functions were 0.2 eV too low on average and up to 0.7 (37 faces of 16 crystals), and five elements' mean surface energies within 21% of measurement; compounds' are untested."}, "notes": ["The surface stress is rough: in our test on one face of a metal, it went from 0.8 to 1.9 N/m with the mesh and the thickness.", "The cut leaves half of one plane on each side, and a face that ends in a whole plane can have very different values.", "The cut breaks 21.0 Zr–Ag (3.05 Å), 14.0 Zr–Al (3.05 Å) and 10.5 Ag–Al (2.60 Å) bonds per nm², for the two new faces together.", "The slab's two sides differ, so its energy and stress are their means, and any pair of numbers is in the order of the terminations.", "The slab is bare and stoichiometric. A learned potential (PET-OMat) chose its cut and starting positions, from which r²SCAN relaxed it, with its middle held. A reconstruction may have been missed, and no other thickness was tried."], "caution": "The crystal's structure or ground state is in some doubt; see the notes after the results.", "structure": {"cell": {"a": 4.508, "c": 3.174}, "sites": [["Zr", "1a", 0, 0, 0], ["Ag", "1d", "1/3", "2/3", 0.5], ["Al", "1f", "2/3", "1/3", 0.5]], "relaxed_in": "r²SCAN", "starting_structure": "a calculated one from the Alexandria database", "slab": {"atoms": 24, "thickness_A": 15.6, "surface_cell": {"a": 3.17, "b": 9.02, "gamma": 90.0}}}, "values": {"mean_surface_energy_J_per_m2": 1.79, "work_function_eV": [3.9, 4.37], "mean_tensile_surface_stress_averaged_over_directions_N_per_m": 2.4, "outer_atoms_move_out_from_slab_middle_A": [{"Ag": -0.13}, {"Ag": 0.07}]}, "ground_state": {"method": "r²SCAN", "program": "dft", "energy_above_hull_meV_per_atom": 47, "magnetic_order": "none"}, "notes_on_the_results": {"notes": ["Another cut of this face gives 1.86 J/m², as the mean of its two sides.", "The remaining notes are on the crystal's structure and ground state.", "Another structure of this formula, one built by analogy with a form of ZrCuAl, in space group Imma, lies 16 meV per atom below the crystal."]}, "run_times": {"this_property": ["The learned potential PET-OMat, first guess at the structure, which DFT may not use (3 atoms): 7 s on 4 vCPUs (Intel Xeon).", "The learned potential PET-OMat, screening and relaxations of candidate slabs, 3 runs (at most 112 atoms): from 20 s (1 face) to 84 s (11 faces) on 16 vCPUs (AMD EPYC), summing to 2.1 min.", "r²SCAN relaxation in a fixed cell, 5 runs (cell with vacuum): from 17 s (15 atoms, 64 k-points, 4 steps) to 88 s (30 atoms, 40 k-points, 6 steps) on 16 vCPUs (Intel Xeon), summing to 3.9 min.", "r²SCAN single point, 6 runs: from 12 s (18 atoms, 144 k-points, cell with vacuum) to 72 s (24 atoms, 108 k-points, cell with vacuum) on 16 vCPUs, summing to 2.8 min.", "r²SCAN single point, 4 runs: from 14 s (3 atoms, 3,024 k-points) to 55 s (3 atoms, 3,888 k-points) on 4 vCPUs (Intel Xeon), summing to 2.8 min.", "Together these used 2.6 vCPU-hours.", "These runs were for 5 cuts of its faces together."]}}